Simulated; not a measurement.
{"formula": "TiV2Si6", "space_group": "C222", "property": "electric field gradients and quadrupole couplings", "method": {"name": "r²SCAN", "program": "dft", "known_error": "In our tests on 74 crystals, 83 quadrupole couplings of various elements lay typically 10% from the measured ones, and within 25% four times in five, though small ones can be far off."}, "notes": ["The gradients are for atoms at rest. Vzz is the tensor's principal value of largest size. A coupling is the size of eQVzz/h, for the isotope's tabulated quadrupole moment Q (Stone, IAEA, INDC(NDS)-0833, 2021). A site's number counts its element's sites in the structure's order."], "caution": "Some of these results are doubtful; see the notes after them.", "values": {"sites": {"Ti": {"Vzz_1e21_V_per_m2": -2.17, "asymmetry": 0.09, "isotope": "49Ti", "quadrupole_coupling_size_MHz": 13.0, "highest_NQR_line_MHz": 2.78}, "V": {"Vzz_1e21_V_per_m2": -1.75, "asymmetry": 0.96, "Vzz_axis": "at 59° to its shortest bond (to Si)", "isotope": "51V", "quadrupole_coupling_size_MHz": 2.2, "highest_NQR_line_MHz": 0.425}, "Si1": {"Vzz_1e21_V_per_m2": -1.66, "asymmetry": 0.66}, "Si2": {"Vzz_1e21_V_per_m2": -2.49, "asymmetry": 0.2}}}, "structure": {"cell": {"a": 4.602, "b": 7.939, "c": 6.386}, "sites": [["Ti", "2a", 0, 0, 0], ["V", "4k", 0.25, 0.25, 0.6677], ["Si", "4g", 0, 0.3405, 0], ["Si", "8l", 0.2438, 0.4163, 0.3371]], "relaxed_in": "r²SCAN", "starting_structure": "a calculated one, made by putting other elements into a structure from the Materials Project or the Crystallography Open Database and relaxing it with the learned potential PET-OMat"}, "ground_state": {"method": "r²SCAN", "program": "dft", "energy_above_hull_meV_per_atom": 13, "magnetic_order": "none"}, "notes_on_the_results": {"notes": ["By Löwdin's projections, V's d orbitals hold 4.21 electrons, and dxy + dx²−y² − (dxz + dyz)/2 − dz² is −0.11, with z along the axis of Vzz. These counts move charge from anions to cations, so they compare only between sites with like neighbours, and to about 0.03 electron. A positive imbalance makes Vzz more positive, but uneven p orbitals, which aren't counted, often outweigh it.", "At Ti, Si1 and Si2, a coarser mesh of k-points may change the gradient by up to a quarter, or by 0.04 × 10²¹ V/m² where it is small.", "Where the asymmetry is near 1, Vzz's sign and axis say little."]}, "run_times": {"this_property": ["r²SCAN single point with electric field gradients, 2 runs (9 atoms): 11 s (1,764 k-points) and 19 s (3,564 k-points) on 16 vCPUs (AMD EPYC).", "r²SCAN single point (9 atoms, 768 k-points): 29 s on 4 vCPUs (AMD EPYC).", "Together these used 9.9 vCPU-minutes."]}}